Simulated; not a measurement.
{"series": "The ions of MoCpX, in the gas", "what_changes": "the ligand X", "about": "These values are gathered from the members' own records, and the series may have further members that aren't given here. A pair of members is compared in the methods that have both. The methods disagree on it if two put it in opposite orders, each by more than any stated margin, and it's otherwise too close to tell if one is within that margin. Signs are counted likewise. A percentage is null where the mean size is within the margin. Agreement between methods doesn't show that they're right.", "quantities": [{"quantity": "the vertical ionisation energy, in eV", "methods_and_checks": ["Single points in PySCF, in a triple-zeta basis with diffuse functions (quadruple zeta for CCSD(T)), on ωB97X-D3(BJ) structures, with a shared spin–orbit shift and, unless the value is vertical, zero-point energy. A member may never have been made. The check that follows covers only the members that are marked as within it. On 24 measured vertical ionisation energies of transition metals' compounds (d⁰ and d¹⁰ halides and oxides, metallocenes and two carbonyls), ωB97M-V is off by a mean of 0.22 eV (2.3%), which passes the limit of 5% that was set beforehand, as do its trends."], "members": [{"member": "MoCp2 (X = Cp)", "note": "It's within the check.", "ωB97M-V": 5.93, "PBE0-D3(BJ)": 5.87, "r²SCAN-D4": 5.92, "B2GP-PLYP-D3(BJ)": 5.98}, {"member": "MoCp(allyl) (X = allyl, allyl)", "note": "The methods disagree on the spin of MoCp(allyl): the singlet is lower in B2GP-PLYP-D3(BJ), by up to 0.10 eV. The relaxed MoCp(allyl) is taken as the triplet in every method.", "ωB97M-V": 6.55, "PBE0-D3(BJ)": 6.51, "r²SCAN-D4": 6.44, "B2GP-PLYP-D3(BJ)": 6.43}, {"member": "MoCpH (X = H)", "note": "The quintet of MoCpH lies too close to its triplet to be sure of its spin.", "ωB97M-V": 6.61, "PBE0-D3(BJ)": 6.5, "r²SCAN-D4": 6.51, "B2GP-PLYP-D3(BJ)": 6.61, "CCSD(T)": 6.64}, {"member": "MoCpMe (X = Me)", "ωB97M-V": 6.39, "PBE0-D3(BJ)": 6.27, "r²SCAN-D4": 6.27, "B2GP-PLYP-D3(BJ)": 6.39, "CCSD(T)": 6.44}, {"member": "MoCpF (X = F)", "ωB97M-V": 6.82, "PBE0-D3(BJ)": 6.71, "r²SCAN-D4": 6.69, "B2GP-PLYP-D3(BJ)": 6.8, "CCSD(T)": 6.83}, {"member": "MoCpCl (X = Cl)", "ωB97M-V": 6.81, "PBE0-D3(BJ)": 6.67, "r²SCAN-D4": 6.65, "B2GP-PLYP-D3(BJ)": 6.78, "CCSD(T)": 6.81}, {"member": "MoCpBr (X = Br)", "ωB97M-V": 6.78, "PBE0-D3(BJ)": 6.63, "r²SCAN-D4": 6.61, "B2GP-PLYP-D3(BJ)": 6.74, "CCSD(T)": 6.77}, {"member": "MoCp(NH2) (X = NH2, amido)", "ωB97M-V": 6.2, "PBE0-D3(BJ)": 6.08, "r²SCAN-D4": 6.07, "B2GP-PLYP-D3(BJ)": 6.19, "CCSD(T)": 6.22}, {"member": "MoCp(OH) (X = OH, hydroxo)", "ωB97M-V": 6.34, "PBE0-D3(BJ)": 6.23, "r²SCAN-D4": 6.21, "B2GP-PLYP-D3(BJ)": 6.32, "CCSD(T)": 6.35}, {"member": "MoCp(OMe) (X = OMe, methoxo)", "ωB97M-V": 6.19, "PBE0-D3(BJ)": 6.05, "r²SCAN-D4": 6.03, "B2GP-PLYP-D3(BJ)": 6.14, "CCSD(T)": 6.17}], "agreement": {"margin": 0.05, "all methods": {"on_each_member's_sign": {"agree": 10, "disagree": 0}, "on_each_pair's_order": {"agree": 38, "disagree": 0, "too_close_to_tell": 7}}, "PBE0-D3(BJ) against ωB97M-V": {"on_each_member's_sign": {"agree": 10, "disagree": 0}, "on_each_pair's_order": {"agree": 39, "disagree": 0, "too_close_to_tell": 6}, "mean_difference": -0.11, "mean_absolute_difference_as_percent_of_the_mean_size": 1.7, "mean_absolute_difference_in_changes_between_members_as_percent_of_their_mean_size": 10.7}, "r²SCAN-D4 against ωB97M-V": {"on_each_member's_sign": {"agree": 10, "disagree": 0}, "on_each_pair's_order": {"agree": 40, "disagree": 0, "too_close_to_tell": 5}, "mean_difference": -0.122, "mean_absolute_difference_as_percent_of_the_mean_size": 1.9, "mean_absolute_difference_in_changes_between_members_as_percent_of_their_mean_size": 13.2}, "B2GP-PLYP-D3(BJ) against ωB97M-V": {"on_each_member's_sign": {"agree": 10, "disagree": 0}, "on_each_pair's_order": {"agree": 39, "disagree": 0, "too_close_to_tell": 6}, "mean_difference": -0.024, "mean_absolute_difference_as_percent_of_the_mean_size": 0.5, "mean_absolute_difference_in_changes_between_members_as_percent_of_their_mean_size": 13.2}, "CCSD(T) against ωB97M-V": {"on_each_member's_sign": {"agree": 8, "disagree": 0}, "on_each_pair's_order": {"agree": 23, "disagree": 0, "too_close_to_tell": 5}, "mean_difference": 0.0112, "mean_absolute_difference_as_percent_of_the_mean_size": 0.3, "mean_absolute_difference_in_changes_between_members_as_percent_of_their_mean_size": 8.3}}}, {"quantity": "the adiabatic ionisation energy, in eV", "methods_and_checks": ["Single points in PySCF, in a triple-zeta basis with diffuse functions (quadruple zeta for CCSD(T)), on ωB97X-D3(BJ) structures, with a shared spin–orbit shift and, unless the value is vertical, zero-point energy. A member may never have been made. Each ion has the lowest form that any start reached. Other isomers weren't searched for, and may lie lower. The check that follows covers only the members that are marked as within it. On 23 measured adiabatic ionisation energies of transition metals' compounds (small oxides, carbonyls, Cp compounds and three monofluorides), ωB97M-V is off by a mean of 0.22 eV (2.9%), which passes the limit of 5% that was set beforehand, as do its trends."], "members": [{"member": "MoCp2 (X = Cp)", "note": "It's within the check.", "ωB97M-V": 5.86, "PBE0-D3(BJ)": 5.81, "r²SCAN-D4": 5.84, "B2GP-PLYP-D3(BJ)": 5.9}, {"member": "MoCp(allyl) (X = allyl, allyl)", "note": "The methods disagree on the spin of MoCp(allyl): the singlet is lower in B2GP-PLYP-D3(BJ), by up to 0.10 eV. The relaxed MoCp(allyl) is taken as the triplet in every method. The methods disagree on the spin of MoCp(allyl)⁺: the doublet is lower in B2GP-PLYP-D3(BJ), by up to 0.11 eV. The relaxed MoCp(allyl)⁺ is taken as the quartet in every method.", "ωB97M-V": 6.04, "PBE0-D3(BJ)": 5.94, "r²SCAN-D4": 5.91, "B2GP-PLYP-D3(BJ)": 6.06}, {"member": "MoCpH (X = H)", "note": "The quintet of MoCpH lies too close to its triplet to be sure of its spin.", "ωB97M-V": 6.33, "PBE0-D3(BJ)": 6.26, "r²SCAN-D4": 6.26, "B2GP-PLYP-D3(BJ)": 6.35, "CCSD(T)": 6.41}, {"member": "MoCpMe (X = Me)", "ωB97M-V": 6.16, "PBE0-D3(BJ)": 6.06, "r²SCAN-D4": 6.05, "B2GP-PLYP-D3(BJ)": 6.18, "CCSD(T)": 6.24}, {"member": "MoCpF (X = F)", "ωB97M-V": 6.69, "PBE0-D3(BJ)": 6.58, "r²SCAN-D4": 6.55, "B2GP-PLYP-D3(BJ)": 6.66, "CCSD(T)": 6.69}, {"member": "MoCpCl (X = Cl)", "ωB97M-V": 6.64, "PBE0-D3(BJ)": 6.5, "r²SCAN-D4": 6.48, "B2GP-PLYP-D3(BJ)": 6.59, "CCSD(T)": 6.62}, {"member": "MoCpBr (X = Br)", "ωB97M-V": 6.6, "PBE0-D3(BJ)": 6.46, "r²SCAN-D4": 6.42, "B2GP-PLYP-D3(BJ)": 6.54, "CCSD(T)": 6.58}, {"member": "MoCp(NH2) (X = NH2, amido)", "ωB97M-V": 6.0, "PBE0-D3(BJ)": 5.91, "r²SCAN-D4": 5.91, "B2GP-PLYP-D3(BJ)": 6.02, "CCSD(T)": 6.05}, {"member": "MoCp(OH) (X = OH, hydroxo)", "ωB97M-V": 6.19, "PBE0-D3(BJ)": 6.07, "r²SCAN-D4": 6.05, "B2GP-PLYP-D3(BJ)": 6.15, "CCSD(T)": 6.18}, {"member": "MoCp(OMe) (X = OMe, methoxo)", "ωB97M-V": 6.01, "PBE0-D3(BJ)": 5.88, "r²SCAN-D4": 5.85, "B2GP-PLYP-D3(BJ)": 5.94, "CCSD(T)": 5.97}], "agreement": {"margin": 0.05, "all methods": {"on_each_member's_sign": {"agree": 10, "disagree": 0}, "on_each_pair's_order": {"agree": 38, "disagree": 0, "too_close_to_tell": 7}}, "PBE0-D3(BJ) against ωB97M-V": {"on_each_member's_sign": {"agree": 10, "disagree": 0}, "on_each_pair's_order": {"agree": 39, "disagree": 0, "too_close_to_tell": 6}, "mean_difference": -0.105, "mean_absolute_difference_as_percent_of_the_mean_size": 1.7, "mean_absolute_difference_in_changes_between_members_as_percent_of_their_mean_size": 9.9}, "r²SCAN-D4 against ωB97M-V": {"on_each_member's_sign": {"agree": 10, "disagree": 0}, "on_each_pair's_order": {"agree": 38, "disagree": 0, "too_close_to_tell": 7}, "mean_difference": -0.12, "mean_absolute_difference_as_percent_of_the_mean_size": 1.9, "mean_absolute_difference_in_changes_between_members_as_percent_of_their_mean_size": 15.9}, "B2GP-PLYP-D3(BJ) against ωB97M-V": {"on_each_member's_sign": {"agree": 10, "disagree": 0}, "on_each_pair's_order": {"agree": 38, "disagree": 0, "too_close_to_tell": 7}, "mean_difference": -0.013, "mean_absolute_difference_as_percent_of_the_mean_size": 0.6, "mean_absolute_difference_in_changes_between_members_as_percent_of_their_mean_size": 13.5}, "CCSD(T) against ωB97M-V": {"on_each_member's_sign": {"agree": 8, "disagree": 0}, "on_each_pair's_order": {"agree": 24, "disagree": 0, "too_close_to_tell": 4}, "mean_difference": 0.015, "mean_absolute_difference_as_percent_of_the_mean_size": 0.6, "mean_absolute_difference_in_changes_between_members_as_percent_of_their_mean_size": 16.5}}}, {"quantity": "the adiabatic electron affinity, in eV", "methods_and_checks": ["Single points in PySCF, in a triple-zeta basis with diffuse functions (quadruple zeta for CCSD(T)), on ωB97X-D3(BJ) structures, with a shared spin–orbit shift and, unless the value is vertical, zero-point energy. A member may never have been made. Each ion has the lowest form that any start reached. Other isomers weren't searched for, and may lie lower. The check that follows covers only the members that are marked as within it. On 36 measured adiabatic electron affinities of transition metals' compounds (mostly oxides and carbonyls, with only two halides), ωB97M-V is off by a mean of 0.20 eV (9.8%), which passes the limit of 12% that was set beforehand, as do its trends."], "members": [{"member": "MoCp2 (X = Cp)", "note": "It's within the check.", "ωB97M-V": 0.45, "PBE0-D3(BJ)": 0.49, "r²SCAN-D4": 0.5, "B2GP-PLYP-D3(BJ)": 0.76}, {"member": "MoCp(allyl) (X = allyl, allyl)", "note": "The methods disagree on the spin of MoCp(allyl): the singlet is lower in B2GP-PLYP-D3(BJ), by up to 0.10 eV. The relaxed MoCp(allyl) is taken as the triplet in every method. The quartet of MoCp(allyl)⁻ lies too close to its doublet to be sure of its spin.", "ωB97M-V": 0.68, "PBE0-D3(BJ)": 0.73, "r²SCAN-D4": 0.84, "B2GP-PLYP-D3(BJ)": 0.95}, {"member": "MoCpH (X = H)", "note": "The quintet of MoCpH lies too close to its triplet to be sure of its spin.", "ωB97M-V": 0.84, "PBE0-D3(BJ)": 0.87, "r²SCAN-D4": 1.01, "B2GP-PLYP-D3(BJ)": 0.73, "CCSD(T)": 0.89}, {"member": "MoCpMe (X = Me)"}, {"member": "MoCpF (X = F)", "note": "In the reference determinant of B2GP-PLYP-D3(BJ), MoCpF⁻ is a mixture of spins (⟨S²⟩ is 0.96, against 0.75 for a pure doublet), which makes B2GP-PLYP-D3(BJ) less sure.", "ωB97M-V": 0.54, "PBE0-D3(BJ)": 0.39, "B2GP-PLYP-D3(BJ)": 0.61, "CCSD(T)": 0.7}, {"member": "MoCpCl (X = Cl)", "ωB97M-V": 0.92, "PBE0-D3(BJ)": 0.74, "r²SCAN-D4": 0.75, "B2GP-PLYP-D3(BJ)": 0.99, "CCSD(T)": 1.02}, {"member": "MoCpBr (X = Br)", "ωB97M-V": 1.0, "PBE0-D3(BJ)": 0.81, "r²SCAN-D4": 0.81, "B2GP-PLYP-D3(BJ)": 1.06, "CCSD(T)": 1.09}, {"member": "MoCp(NH2) (X = NH2, amido)", "note": "In the reference determinant of CCSD(T), MoCp(NH2)⁻ is a mixture of spins (⟨S²⟩ is 0.99, against 0.75 for a pure doublet), which makes CCSD(T) and B2GP-PLYP-D3(BJ) less sure. In B2GP-PLYP-D3(BJ), MoCp(NH2)⁻ slid away from the electronic state that it started in.", "ωB97M-V": 0.37, "PBE0-D3(BJ)": 0.26, "r²SCAN-D4": 0.34, "B2GP-PLYP-D3(BJ)": 0.12, "CCSD(T)": 0.54}, {"member": "MoCp(OH) (X = OH, hydroxo)", "note": "In the reference determinant of B2GP-PLYP-D3(BJ), MoCp(OH)⁻ is a mixture of spins (⟨S²⟩ is 1.63, against 0.75 for a pure doublet), which makes B2GP-PLYP-D3(BJ) less sure. In B2GP-PLYP-D3(BJ), MoCp(OH)⁻ slid away from the electronic state that it started in.", "ωB97M-V": 0.32, "PBE0-D3(BJ)": 0.19, "r²SCAN-D4": 0.26, "B2GP-PLYP-D3(BJ)": -0.08, "CCSD(T)": 0.49}, {"member": "MoCp(OMe) (X = OMe, methoxo)", "note": "In the reference determinant of B2GP-PLYP-D3(BJ), MoCp(OMe)⁻ is a mixture of spins (⟨S²⟩ is 1.50, against 0.75 for a pure doublet), which makes B2GP-PLYP-D3(BJ) less sure. In B2GP-PLYP-D3(BJ), MoCp(OMe)⁻ slid away from the electronic state that it started in.", "ωB97M-V": 0.41, "PBE0-D3(BJ)": 0.3, "B2GP-PLYP-D3(BJ)": 0.08, "CCSD(T)": 0.57}]}, {"quantity": "the peak of the total cross section for ionisation by electrons, in Å²", "methods_and_checks": ["The binary-encounter-Bethe (BEB) model, on PySCF's Hartree–Fock orbitals with its threshold moved to DFT's ionisation energy, or on G₀W₀'s levels from ωB97X-D3(BJ). Both have core potentials beyond Ne. On 1 measured peak cross section of a transition metal's compound, BEB on Hartree–Fock's levels is off by 0.30 Å² (2.0%), but that is too few to judge."], "members": [{"member": "MoCp2 (X = Cp)", "BEB on Hartree–Fock's levels": 27.6, "BEB on G₀W₀'s levels": 32.4}, {"member": "MoCp(allyl) (X = allyl, allyl)", "note": "The methods disagree on the spin of MoCp(allyl): the singlet is lower in B2GP-PLYP-D3(BJ), by up to 0.10 eV. The relaxed MoCp(allyl) is taken as the triplet in every method.", "BEB on Hartree–Fock's levels": 24.3, "BEB on G₀W₀'s levels": 28.3}, {"member": "MoCpH (X = H)", "note": "The quintet of MoCpH lies too close to its triplet to be sure of its spin.", "BEB on Hartree–Fock's levels": 16.8, "BEB on G₀W₀'s levels": 19.6}, {"member": "MoCpMe (X = Me)", "BEB on Hartree–Fock's levels": 19.9, "BEB on G₀W₀'s levels": 23.2}, {"member": "MoCpF (X = F)", "BEB on Hartree–Fock's levels": 16.3, "BEB on G₀W₀'s levels": 19.3}, {"member": "MoCpCl (X = Cl)", "BEB on Hartree–Fock's levels": 18.9, "BEB on G₀W₀'s levels": 22.0}, {"member": "MoCpBr (X = Br)", "BEB on Hartree–Fock's levels": 19.7, "BEB on G₀W₀'s levels": 22.9}, {"member": "MoCp(NH2) (X = NH2, amido)", "BEB on Hartree–Fock's levels": 19.4, "BEB on G₀W₀'s levels": 22.9}, {"member": "MoCp(OH) (X = OH, hydroxo)", "BEB on Hartree–Fock's levels": 18.2, "BEB on G₀W₀'s levels": 21.5}, {"member": "MoCp(OMe) (X = OMe, methoxo)", "BEB on Hartree–Fock's levels": 20.8, "BEB on G₀W₀'s levels": 24.6}], "agreement": {"BEB on G₀W₀'s levels against BEB on Hartree–Fock's levels": {"on_each_member's_sign": {"agree": 10, "disagree": 0}, "on_each_pair's_order": {"agree": 44, "disagree": 0, "too_close_to_tell": 1}, "mean_difference": 3.48, "mean_absolute_difference_as_percent_of_the_mean_size": 17.2, "mean_absolute_difference_in_changes_between_members_as_percent_of_their_mean_size": 17.2}}}, {"quantity": "the mean static electronic polarisability, in Å³", "methods_and_checks": ["ωB97M-V without its VV10 term, in PySCF, with all electrons in x2c-TZVPPall and diffuse functions. The polarisability is the electronic part alone, from the dipole in small static fields. The check that follows covers only the members that are marked as within it. On 16 measured polarisabilities (of hydrides, halides, three metallocenes and OsO4), ωB97M-V is off by a mean of 0.31 Å³ (3.6%), which passes the limit of 6% that was set beforehand, as do its trends."], "members": [{"member": "MoCp2 (X = Cp)", "ωB97M-V": 20.5}, {"member": "MoCp(allyl) (X = allyl, allyl)", "note": "The methods disagree on the spin of MoCp(allyl): the singlet is lower in B2GP-PLYP-D3(BJ), by up to 0.10 eV. The relaxed MoCp(allyl) is taken as the triplet in every method.", "ωB97M-V": 19.1}, {"member": "MoCpH (X = H)", "note": "The quintet of MoCpH lies too close to its triplet to be sure of its spin.", "ωB97M-V": 14.2}, {"member": "MoCpMe (X = Me)", "ωB97M-V": 16.2}, {"member": "MoCpF (X = F)", "ωB97M-V": 13.0}, {"member": "MoCpCl (X = Cl)", "ωB97M-V": 15.3}, {"member": "MoCpBr (X = Br)", "ωB97M-V": 16.5}, {"member": "MoCp(NH2) (X = NH2, amido)", "ωB97M-V": 15.4}, {"member": "MoCp(OH) (X = OH, hydroxo)", "ωB97M-V": 14.1}, {"member": "MoCp(OMe) (X = OMe, methoxo)", "ωB97M-V": 16.6}]}]}